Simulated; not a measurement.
{"formula": "Rh8Pt2Al", "space_group": "C2/m", "property": "optical response and colour of a metal", "method": {"name": "r²SCAN", "program": "dft", "known_error": "In our tests on 21 metals, its reflectance near 633 nm missed the measured one by 4 percentage points in the median, but by 19 to 28 in copper, TiN and AuAl₂, and in an earlier test by 38 in VN."}, "notes": ["The spectrum is that of independent particles, without local fields or spin–orbit coupling. The free electrons' damping isn't calculated, but taken as 0.1 eV. The transitions between bands are smeared by 0.1 eV, and their lifetimes, which would smooth peaks and dips, are left out.", "A reflectance is a flat surface's at normal incidence, and the colour is that of its mirror reflection in daylight. They and ε are means over polarisations. The film is free-standing and has that mean ε, and the sunlight is AM1.5G. The sphere is far smaller than the wavelength, and a value for a range is a mean over photon energy.", "The lowest plasmon is taken as the first energy at which ε₁ rises through zero with an ε₂ under 2, or under 5 if that zero is sharp."], "structure": {"cell": {"a": 13.774, "b": 3.83, "c": 6.039, "beta": 105.18}, "sites": [["Rh", "4i", 0.0885, 0, 0.4497], ["Rh", "4i", 0.179, 0, 0.9124], ["Rh", "4i", 0.3657, 0, 0.8212], ["Rh", "4i", 0.4567, 0, 0.2705], ["Pt", "4i", 0.2751, 0, 0.361], ["Al", "2a", 0, 0, 0]], "relaxed_in": "r²SCAN", "starting_structure": "a calculated one from the Alexandria database"}, "values": {"unscreened_plasma_energy_of_free_electrons_eV": 3.91, "least_unscreened_plasma_energy_over_polarisations_eV": 3.44, "polarisation_of_plasmon_and_onset": "in the direction in which the crystal conducts best", "lowest_plasmon_eV": null, "interband_onset_eV": null, "reflectance_percent": {"450 nm": 73, "550 nm": 78, "633 nm": 80, "650 nm": 80}, "permittivity_at_633_nm": {"ε1": -31, "ε2": 30}, "interband_ε2": {"0.5 eV": 276, "0.75 eV": 158, "1 eV": 96, "1.25 eV": 67, "1.5 eV": 49, "2 eV": 28, "3 eV": 14, "5 eV": 4.8}, "plasmonic_quality_−ε1/ε2_at_633_nm": 1.0, "colour_CIELAB": {"L*": 91, "a*": 0, "b*": 4, "C*": 4}, "sunlight_absorbed_by_an_opaque_piece_percent": 20, "daylight_through_a_10_nm_film_percent": 13, "width_of_hyperbolic_range_eV": 0.0, "absorption_of_a_small_sphere_in_water_um2_per_um3": {"400 to 700 nm": 8.5, "700 to 1350 nm": 1.6}, "mean_interband_ε2_from_800_to_2500_nm": 116}, "ground_state": {"method": "r²SCAN", "program": "dft", "energy_above_hull_meV_per_atom": 40, "magnetic_order": "none"}, "notes_on_the_results": {"notes": ["The free electrons' plasma energy is 3.91 eV (4.4 along b, 3.8 at 40° from c and 3.4 at 25° from a). The plasmon is given for light polarised in the direction in which the crystal conducts best. That polarisation's ε₁ first rises through zero at 8.23 eV, but with an ε₂ of 2.7 that is too damped to count as a plasmon. With such a loss a zero counts only if its width is under a fifth of its energy, and this one's width is more than that energy. That polarisation has no plasmon up to 24 eV.", "For light polarised in the direction in which the crystal conducts best, the ε₂ of the transitions between bands is already over 1 at 0.3 eV, the lowest energy that is looked at, so no onset is given.", "At 633 nm, depending on the polarisation, the reflectance runs from 78 to 81%, a contrast of 3 points.", "The absorption of a small sphere of it in water has no strong, clear peak between 0.5 and 5 eV, but rises to 101 μm² per μm³ by 5 eV. The sphere's plasmon needs ε₁ near −3.5 and a small ε₂."]}, "run_times": {"this_property": ["r²SCAN single point with independent-particle optics (11 atoms, 432 k-points, 187 bands, k·p interpolation between the k-points): 83 s on 16 vCPUs (AMD EPYC)."]}}